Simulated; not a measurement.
{"formula": "Sr2GaSbO6", "space_group": "P2_1/c", "property": "electric field gradients and quadrupole couplings", "method": {"name": "r²SCAN", "program": "dft", "known_error": "In our tests on 74 crystals, 83 quadrupole couplings of various elements lay typically 10% from the measured ones, and within 25% four times in five, though small ones can be far off."}, "notes": ["The gradients are for atoms at rest. Vzz is the tensor's principal value of largest size. A coupling is the size of eQVzz/h, for the isotope's tabulated quadrupole moment Q (Stone, IAEA, INDC(NDS)-0833, 2021). A site's number counts its element's sites in the structure's order.", "Spin–orbit coupling is left out, which can move the gradients at and beside Sb. In our tests it moved some heavy elements' by next to nothing, and Bi's in Bi₂Se₃ by over half.", "The remaining notes are on the crystal's structure and ground state.", "The gap in r²SCAN is typically 20 to 30% too narrow, by our tests."], "caution": "Some of these results are doubtful; see the notes after them.", "values": {"sites": {"Sr": {"Vzz_1e21_V_per_m2": -2.55, "asymmetry": 0.06, "isotope": "87Sr", "quadrupole_coupling_size_MHz": 18.8, "highest_NQR_line_MHz": 3.14}, "Ga": {"Vzz_1e21_V_per_m2": -0.44, "asymmetry": 0.86, "isotope": "69Ga", "quadrupole_coupling_size_MHz": 1.83, "highest_NQR_line_MHz": 1.02}, "Sb": {"Vzz_1e21_V_per_m2": 0.39, "asymmetry": 0.51, "Vzz_axis": "at 40° to its shortest bond (to O)", "isotope": "121Sb", "quadrupole_coupling_size_MHz": 5.08, "highest_NQR_line_MHz": 1.46}, "O1": {"Vzz_1e21_V_per_m2": 10.7, "asymmetry": 0.01, "isotope": "17O", "quadrupole_coupling_size_MHz": 6.64, "highest_NQR_line_MHz": 1.99}, "O2": {"Vzz_1e21_V_per_m2": 10.7, "asymmetry": 0.01, "isotope": "17O", "quadrupole_coupling_size_MHz": 6.64, "highest_NQR_line_MHz": 1.99}, "O3": {"Vzz_1e21_V_per_m2": 10.8, "asymmetry": 0.02, "isotope": "17O", "quadrupole_coupling_size_MHz": 6.66, "highest_NQR_line_MHz": 2.0}}}, "structure": {"cell": {"a": 5.594, "b": 5.562, "c": 9.635, "beta": 125.5}, "sites": [["Sr", "4e", 0.2478, 0.0054, 0.7497], ["Ga", "2a", 0, 0, 0], ["Sb", "2d", 0.5, 0, 0.5], ["O", "4e", 0.2175, 0.241, 0.4755], ["O", "4e", 0.235, 0.7415, 0.4755], ["O", "4e", 0.2971, 0.0016, 0.2501]], "relaxed_in": "r²SCAN", "starting_structure": "a calculated one from the Alexandria database"}, "ground_state": {"method": "r²SCAN", "program": "dft", "energy_above_hull_meV_per_atom": 0, "magnetic_order": "none"}, "notes_on_the_results": {"notes": ["By Löwdin's projections, Sb's p orbital along the axis of Vzz holds 0.60 electrons, and the two across it 0.59 each on average. These counts move charge from anions to cations, so they compare only between sites with like neighbours, and to about 0.03 electron. In our tests an imbalance of under 0.2 electron followed the gradient poorly.", "Where the asymmetry is near 1, Vzz's sign and axis say little."]}, "run_times": {"this_property": ["r²SCAN single point with electric field gradients (20 atoms, 150 k-points): 8 s on 16 vCPUs (AMD EPYC).", "r²SCAN single point (20 atoms, 150 k-points): 11 s on 16 vCPUs (AMD EPYC).", "Together these used 5.1 vCPU-minutes."]}}